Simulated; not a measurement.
{"formula": "ErPd2Sn", "space_group": "Fm-3m", "property": "optical response and colour of a metal", "method": {"name": "r²SCAN", "program": "our DFT code", "known_error": "In our tests on 21 metals, its reflectance near 633 nm missed the measured one by 4 percentage points in the median, but by 19 to 28 in copper, TiN and AuAl₂, and in an earlier test by 38 in VN."}, "notes": ["The spectrum is that of independent particles, without local fields or spin–orbit coupling. The free electrons' damping isn't calculated, but taken as 0.1 eV. The transitions between bands are smeared by 0.1 eV, and their lifetimes, which would smooth peaks and dips, are left out.", "A reflectance is a flat surface's at normal incidence, and the colour is that of its mirror reflection in daylight. They and ε are means over polarisations. The film is free-standing and has that mean ε, and the sunlight is AM1.5G. The sphere is far smaller than the wavelength, and a value for a range is a mean over photon energy. The dip is the lowest clear local minimum from 390 to 750 nm, and its place is only rough.", "The 4f electrons of Er are held in the core, so every transition from or to them is missing.", "The lowest plasmon is taken as the first energy at which ε₁ rises through zero with an ε₂ under 2, or under 5 if that zero is sharp. The strongest peak of energy loss can lie far higher. Over 8 eV ε₁ often grazes zero, so the plasmon can be many eV wide, and another zero could have counted. Its energy hasn't been tested against measurement.", "The remaining notes are on the crystal's structure and ground state.", "Er is calculated as trivalent, with its 4f electrons held in the core, so their moment and levels are left out. Its PAW file is pslibrary's, regenerated with an added f projector that was set by agreement with VASP.", "The ground state's values with spin–orbit coupling are our DFT code's without it, plus the changes that VASP finds in r²SCAN, since our DFT code can't add it with our PAW files that hold 4f electrons in the core."], "structure": {"cell": {"a": 6.699}, "sites": [["Er", "4a", 0, 0, 0], ["Pd", "8c", 0.25, 0.25, 0.25], ["Sn", "4b", 0.5, 0.5, 0.5]], "relaxed_in": "r²SCAN", "starting_structure": "a measured one from the Crystallography Open Database"}, "values": {"unscreened_plasma_energy_of_free_electrons_eV": 4.67, "lowest_plasmon_eV": 13.07, "interband_onset_eV": null, "reflectance_percent": {"450 nm": 27, "550 nm": 57, "633 nm": 59, "650 nm": 61}, "permittivity_at_633_nm": {"ε1": -6.6, "ε2": 14}, "dip_in_reflectance": {"wavelength_nm": 430, "reflectance_percent": 23}, "interband_ε2": {"0.5 eV": 39, "0.75 eV": 36, "1 eV": 22, "1.25 eV": 16, "1.5 eV": 30, "2 eV": 13, "3 eV": 6.0, "5 eV": 10}, "plasmonic_quality_−ε1/ε2_at_633_nm": 0.47, "colour_CIELAB": {"L*": 79, "a*": -8, "b*": 28, "C*": 29}, "sunlight_absorbed_by_an_opaque_piece_percent": 43, "daylight_through_a_10_nm_film_percent": 38, "absorption_of_a_small_sphere_in_water_um2_per_um3": {"400 to 700 nm": 25, "700 to 1350 nm": 5.8}, "mean_interband_ε2_from_800_to_2500_nm": 28}, "ground_state": {"method": "r²SCAN", "program": "our DFT code", "energy_above_hull_meV_per_atom": 0, "magnetic_order_without_4f_moments": "none"}, "notes_on_the_results": {"notes": ["The mean ε₁ first rises through zero at 1.20 eV, but with an ε₂ of 15 that is too damped to count as a plasmon. The lowest zero that is sharp, or has little loss, is the plasmon at 13.07 eV.", "Up to 8 eV, the mean ε₂ of the transitions between bands has local peaks of 31 at 1.5 eV, 9.7 at 3.2 eV, 12 at 4.5 eV and 9.3 at 6.8 eV. It is already over 1 at 0.3 eV, the lowest energy that is looked at, so no onset is given. A clear window, in which it stays under 1 just above the plasmon, is looked for only where the plasmon lies under 5 eV.", "Between 0.5 and 5 eV, a small sphere of it in water absorbs with its most prominent peak at 2.58 eV, where its cross-section for each volume is 44 μm² per μm³ and ε is −1.8 + 5.7i. The sphere's plasmon needs ε₁ near −3.5 and a small ε₂."]}, "run_times": {"this_property": ["Our DFT code, r²SCAN single point with independent-particle optics (4 atoms, 9×9×9 k-mesh, 38 empty bands): 87 s on 4 vCPUs (AMD EPYC)."]}}